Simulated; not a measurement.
{"material": "amorphous As₁₃Ge₁₀Te₇₇", "nominal_atomic_percent": {"As": 13.0, "Ge": 10.0, "Te": 77.0}, "how_its_cells_were_made": "A learned potential (a NEP) cooled 6 melts of about 100 atoms (starting temperature 1200 K) at 0.7 K/ps, under 0.3 GPa, and another, PET-MAD, annealed them. VASP, in r²SCAN+rVV10 without spin, then relaxed each glass's atoms and volume at 0 K. The melts were cooled under a load, which was chosen to bring six trial glasses near their measured densities. So fast a quench leaves more disorder than a real glass has, and the composition may really crystallise or unmix.", "cells": 6, "density": {"method": "The volume that VASP's r²SCAN+rVV10 gave after the learned potential's quench.", "known_error": "It was about 4% under the measured density in 32 chalcogenide glasses and films.", "g_per_cm3": 5.49}, "thermal_conductivity": {"method": "Calculated by the harmonic theory of Allen and Feldman, in r²SCAN+rVV10 without spin, by our plane-wave PAW DFT code. That relaxed each cell's atoms again at its volume, to 0.003 eV/Å, and found its force constants by perturbation theory, at 300 eV and Γ. They were interpolated to 4×4×4 wavevectors, with the long-ranged forces of the Born charges. Those forces are left out in cells 3, 4, 5 and 6, and the levels there are smeared by 0.05 eV. A mode's diffusivity sums its couplings to the others by the heat flux, and we gave that sum's delta function a Gaussian's standard deviation of 0.26 to 0.29 meV, which is four spacings of the lower half of the modes. The modes have Bose–Einstein statistics, and the structure is frozen at every temperature. Anharmonicity, the long free paths of sound waves, any electrons' heat and a film's interfaces are left out.", "known_error": "It usually reads low, and it failed its check on changes. For about 35 chalcogenide glasses and films at room temperature, it gave a median of about 0.75 of the measured value, and 0.6 to 1.15 for eight in ten. Most bulk selenides read about 0.7, as did Ge₂Sb₂Te₅, the best-measured film, while one laboratory's films and two Te-rich glasses mostly read high. It followed the changes among bulk Ge–Ga–Se glasses, but among like tellurides it did worse than assuming none. Other temperatures are unchecked, and many such glasses soften or crystallise below 600 K.", "numerical_tests": "In tests on about ten chalcogenide cells, another k-point moved the value at 300 K by up to 4%, and the recommended 500 eV by about 1% at most. Leaving out the Born charges' forces lowered it by 2 to 6%. VASP's force constants, with our own sum, gave 7% more in one cell. Twice the atoms moved GeSe₂'s by −1 ± 3%.", "cautions": ["Some of these results are doubtful; see the notes after them."], "at_300_k_w_per_m_k": 0.126, "its_standard_error_over_the_cells": 0.003, "by_cell_at_300_k_w_per_m_k": {"1": 0.134, "2": 0.12, "3": 0.126, "4": 0.12, "5": 0.118, "6": 0.138}, "thermal_diffusivity_at_300_k_mm2_per_s": 0.109, "by_temperature_w_per_m_k": {"100 K": 0.12, "150 K": 0.124, "200 K": 0.125, "250 K": 0.126, "300 K": 0.126, "400 K": 0.127, "500 K": 0.127, "600 K": 0.127}, "notes_on_the_results": {"cautions": ["In cells 3, 5 and 6, some interpolated modes away from Γ are imaginary, and are left out.", "Cell 4: Its response to a field was very uneven, or off by over 10% by the program's estimate, so it was run again without the field."]}}, "minimum_thermal_conductivity": {"method": "Cahill and Pohl's formula, for comparison, with the speeds of sound from Voigt's averages of VASP's r²SCAN+rVV10 elastic constants. For those a learned potential proposed how the ions follow a strain.", "known_error": "It reads high. For about 35 chalcogenides, the value at 300 K was a median 1.3 times the measured one, and 1.1 to 2.1 for eight in ten. Such cells' Young's moduli average about 14% under the measured ones, so the speeds are probably a little low.", "longitudinal_and_transverse_speeds_km_per_s": [2.15, 1.15], "at_300_k_w_per_m_k": 0.23, "at_high_temperature_w_per_m_k": 0.23}, "thermodynamics": {"method": "Our harmonic sums over the same r²SCAN+rVV10 modes of our DFT code, at constant volume.", "known_error": "They weren't checked against measurements. They leave out anharmonicity, expansion, the glass transition and the configurational entropy.", "heat_capacity_j_per_g_k": {"100 K": 0.176, "150 K": 0.195, "200 K": 0.204, "250 K": 0.208, "300 K": 0.211, "400 K": 0.213, "500 K": 0.214, "600 K": 0.215}, "vibrational_entropy_at_300_k_j_per_k_and_mole_of_atoms": 48.9, "zero_point_energy_mev_per_atom": 19.0}, "vibrations": {"method": "Our sums over the same harmonic r²SCAN+rVV10 modes and Allen–Feldman diffusivities of our DFT code, with the cells pooled. A participation ratio is 1 where all atoms share a mode's energy equally.", "known_error": "They weren't checked against measurements. In four cells of various glasses, VASP's wavenumbers agreed within about 5 cm⁻¹ (root mean square). So small a cell describes the lowest band poorly, and overstates a localised mode's participation ratio.", "columns": ["per cent of the modes", "their mean diffusivity in mm²/s", "per cent of the conductivity at 300 K", "their mean participation ratio at Γ", "per cent of the infrared intensity at Γ, by the Born charges of cells 1 and 2"], "by_wavenumber_per_cm": {"0 to 20": [4.0, 0.426, 16.0, 0.4, 1.0], "20 to 40": [13.0, 0.245, 29.9, 0.48, 5.1], "40 to 60": [16.1, 0.165, 24.9, 0.46, 8.2], "60 to 80": [15.8, 0.114, 16.7, 0.42, 11.3], "80 to 100": [10.4, 0.068, 6.6, 0.3, 12.1], "100 to 120": [5.2, 0.028, 1.4, 0.13, 13.2], "120 to 140": [5.7, 0.023, 1.2, 0.13, 10.6], "140 to 160": [6.9, 0.021, 1.3, 0.12, 10.9], "160 to 180": [6.9, 0.016, 1.0, 0.1, 8.5], "180 to 200": [5.4, 0.009, 0.4, 0.06, 6.7], "200 to 220": [5.9, 0.008, 0.4, 0.06, 7.1], "220 to 240": [3.6, 0.005, 0.2, 0.05, 4.6], "240 to 260": [1.2, 0.003, 0.0, 0.04, 0.8]}}, "run_times": ["r²SCAN+rVV10 relaxation, perturbation theory with a field and Allen–Feldman sums in our DFT code, 3 runs (97 to 103 atoms): 1,190 to 3,808 s each on 16 vCPUs (AMD EPYC).", "r²SCAN+rVV10 relaxation, perturbation theory and Allen–Feldman sums in our DFT code, 4 runs (97 to 103 atoms): 2,877 to 3,957 s each on 16 vCPUs (AMD EPYC)."]}